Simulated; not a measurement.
{"formula": "Y2PdSn", "space_group": "P2_1/m", "property": "Bader charges", "method": {"name": "r²SCAN, with Bader's analysis of the density", "program": "our DFT code", "known_error": "In our tests on over 100 crystals, our DFT code's and VASP's mean charges of an element differed by 0.01 e in the median, and by about 0.3 e at most, in perchlorates, where our DFT code's match a calculation with all the electrons."}, "notes": ["A Bader charge is not an oxidation state: in a salt it's usually smaller, and in an alloy it also counts how the atoms share the space.", "Our own script averages the atoms' charges, and gives any maximum of the density on a bond between two like atoms of a non-metal or metalloid to those atoms.", "Electrons between the atoms, as in an electride, count as an atom's unless the density has a maximum there.", "The values leave out spin–orbit coupling."], "structure": {"cell": {"a": 6.085, "b": 4.408, "c": 8.06, "beta": 110.65}, "sites": [["Y", "2e", 0.2101, 0.25, 0.4455], ["Y", "2e", 0.2268, 0.25, 0.9084], ["Pd", "2e", 0.6565, 0.25, 0.2931], ["Sn", "2e", 0.6749, 0.25, 0.7926]], "relaxed_in": "r²SCAN", "starting_structure": "a calculated one from the Alexandria database"}, "values": {"mean_charges_e": {"Y": 1.66, "Pd": -1.75, "Sn": -1.57}, "mean_basin_volumes_Å3": {"Y": 17.2, "Pd": 30.6, "Sn": 36.3}}, "ground_state": {"method": "r²SCAN", "program": "our DFT code", "energy_above_hull_meV_per_atom": 17, "magnetic_order": "none"}, "run_times": {"this_property": ["Our DFT code, r²SCAN single point with Bader charges (8 atoms, 432 k-points): 13 s on 16 vCPUs (AMD EPYC)."]}}